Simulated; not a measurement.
{"series": "A molecule breaks one of a surface atom's bonds (the proton's relay: none; the surface: α-cristobalite SiO₂(101) with 4.9 single silanols per nm²; the site: 1; the bond: to *CH₂ (a back bond); the atom's end groups: F; the atom's bonds to the solid: 3; the atom's replaced neighbours: 2 CH₂)", "what_changes": "the etchant", "about": "These values are gathered from the members' own records, and the series may have further members that aren't given here. A pair of members is compared in the methods that have both. The methods disagree on it if two put it in opposite orders, each by more than any stated margin, and it's otherwise too close to tell if one is within that margin. Signs are counted likewise. A percentage is null where the mean size is within the margin. Agreement between methods doesn't show that they're right.", "quantities": [{"quantity": "the barrier from the lowest earlier minimum on the surface to the saddle, in eV", "methods_and_checks": ["Plane-wave PAW DFT on slabs in the DFT code, with no zero-point terms. A learned potential proposed the structures, r²SCAN+rVV10 converged them, and any other method is a single point on those. Where 17 saddles from the same search were set against experiments, mostly for small molecules on silicon and metals, r²SCAN+rVV10's energy from the gas was off by 0.38 eV on average (70% of their mean size), and too low in 16. Against seven measured activation energies of eliminations from silanes, halodisilanes and germanes in the gas, r²SCAN+rVV10 with zero-point terms was off by 0.18 eV on average (8%), and missed our mark on the changes between like reactions (0.28 eV off, or about 100% of their mean size). On those molecules ωB97M-V (7%) and CCSD(T) (5%) met our marks. The highest step of one atom's removal didn't predict the measured activation energies of eight whole etches of Si and SiO₂, and missed our mark. Three of those, all by halogens or their atoms, had a stage for which no path to a stable product was found, and the other five were off by 0.8 eV on average (about 80%). RPBE has no dispersion term, so can put a state that dispersion binds, as it does a large adsorbed molecule, far too high. The methods' agreement is therefore also counted without it. A value “on a cluster” is a hybrid's on the slab, corrected to the named method on a cluster that is cut from it, and so isn't independent of that hybrid's."], "members": [{"member": "CH₃F", "r²SCAN+rVV10": 3.44, "CCSD(T) on a cluster": 3.72, "HSE06-D3(BJ)": 3.73, "rev-vdW-DF2": 3.37, "RPBE": 3.79, "ωB97M-V": 3.65}, {"member": "HCl", "r²SCAN+rVV10": 1.99, "CCSD(T) on a cluster": 2.23, "HSE06-D3(BJ)": 2.03, "rev-vdW-DF2": 1.95, "RPBE": 1.99, "ωB97M-V": 2.12}, {"member": "HF", "r²SCAN+rVV10": 2.17, "CCSD(T) on a cluster": 2.45, "HSE06-D3(BJ)": 2.31, "rev-vdW-DF2": 2.19, "RPBE": 2.3, "ωB97M-V": 2.33}, {"member": "H₂O", "r²SCAN+rVV10": 2.24, "CCSD(T) on a cluster": 2.47, "HSE06-D3(BJ)": 2.39, "rev-vdW-DF2": 2.29, "RPBE": 2.6, "ωB97M-V": 2.38}], "agreement": {"margin": 0.03, "all methods but CCSD(T) on a cluster and RPBE": {"on_each_member's_sign": {"agree": 4, "disagree": 0}, "on_each_pair's_order": {"agree": 6, "disagree": 0}}, "all methods": {"on_each_member's_sign": {"agree": 4, "disagree": 0}, "on_each_pair's_order": {"agree": 5, "disagree": 0, "too_close_to_tell": 1}}, "HSE06-D3(BJ) against r²SCAN+rVV10": {"on_each_member's_sign": {"agree": 4, "disagree": 0}, "on_each_pair's_order": {"agree": 6, "disagree": 0}, "mean_difference": 0.155, "mean_absolute_difference_as_percent_of_the_mean_size": 6.3, "mean_absolute_difference_in_changes_between_members_as_percent_of_their_mean_size": 17.2}, "rev-vdW-DF2 against r²SCAN+rVV10": {"on_each_member's_sign": {"agree": 4, "disagree": 0}, "on_each_pair's_order": {"agree": 6, "disagree": 0}, "mean_difference": -0.01, "mean_absolute_difference_as_percent_of_the_mean_size": 1.8, "mean_absolute_difference_in_changes_between_members_as_percent_of_their_mean_size": 9.5}, "ωB97M-V against r²SCAN+rVV10": {"on_each_member's_sign": {"agree": 4, "disagree": 0}, "on_each_pair's_order": {"agree": 6, "disagree": 0}, "mean_difference": 0.16, "mean_absolute_difference_as_percent_of_the_mean_size": 6.5, "mean_absolute_difference_in_changes_between_members_as_percent_of_their_mean_size": 5.9}, "CCSD(T) on a cluster against r²SCAN+rVV10": {"on_each_member's_sign": {"agree": 4, "disagree": 0}, "on_each_pair's_order": {"agree": 5, "disagree": 0, "too_close_to_tell": 1}, "mean_difference": 0.258, "mean_absolute_difference_as_percent_of_the_mean_size": 10.5, "mean_absolute_difference_in_changes_between_members_as_percent_of_their_mean_size": 4.3}, "RPBE against r²SCAN+rVV10": {"on_each_member's_sign": {"agree": 4, "disagree": 0}, "on_each_pair's_order": {"agree": 6, "disagree": 0}, "mean_difference": 0.21, "mean_absolute_difference_as_percent_of_the_mean_size": 8.5, "mean_absolute_difference_in_changes_between_members_as_percent_of_their_mean_size": 29.4}}}, {"quantity": "the largest rise on the whole way from the reactants to the products, any desorption included, in eV", "methods_and_checks": ["Plane-wave PAW DFT on slabs in the DFT code, with no zero-point terms. A learned potential proposed the structures, r²SCAN+rVV10 converged them, and any other method is a single point on those. Where 17 saddles from the same search were set against experiments, mostly for small molecules on silicon and metals, r²SCAN+rVV10's energy from the gas was off by 0.38 eV on average (70% of their mean size), and too low in 16. Against seven measured activation energies of eliminations from silanes, halodisilanes and germanes in the gas, r²SCAN+rVV10 with zero-point terms was off by 0.18 eV on average (8%), and missed our mark on the changes between like reactions (0.28 eV off, or about 100% of their mean size). On those molecules ωB97M-V (7%) and CCSD(T) (5%) met our marks. The highest step of one atom's removal didn't predict the measured activation energies of eight whole etches of Si and SiO₂, and missed our mark. Three of those, all by halogens or their atoms, had a stage for which no path to a stable product was found, and the other five were off by 0.8 eV on average (about 80%). RPBE has no dispersion term, so can put a state that dispersion binds, as it does a large adsorbed molecule, far too high. The methods' agreement is therefore also counted without it. A value “on a cluster” is a hybrid's on the slab, corrected to the named method on a cluster that is cut from it, and so isn't independent of that hybrid's."], "members": [{"member": "CH₃F", "r²SCAN+rVV10": 3.44, "CCSD(T) on a cluster": 3.72, "HSE06-D3(BJ)": 3.73, "rev-vdW-DF2": 3.37, "RPBE": 3.79, "ωB97M-V": 3.65}, {"member": "HCl", "r²SCAN+rVV10": 1.99, "CCSD(T) on a cluster": 2.23, "HSE06-D3(BJ)": 2.03, "rev-vdW-DF2": 1.95, "RPBE": 1.99, "ωB97M-V": 2.12}, {"member": "HF", "r²SCAN+rVV10": 2.17, "CCSD(T) on a cluster": 2.45, "HSE06-D3(BJ)": 2.31, "rev-vdW-DF2": 2.19, "RPBE": 2.3, "ωB97M-V": 2.33}, {"member": "H₂O", "r²SCAN+rVV10": 2.24, "CCSD(T) on a cluster": 2.47, "HSE06-D3(BJ)": 2.39, "rev-vdW-DF2": 2.29, "RPBE": 2.6, "ωB97M-V": 2.38}], "agreement": {"margin": 0.03, "all methods but CCSD(T) on a cluster and RPBE": {"on_each_member's_sign": {"agree": 4, "disagree": 0}, "on_each_pair's_order": {"agree": 6, "disagree": 0}}, "all methods": {"on_each_member's_sign": {"agree": 4, "disagree": 0}, "on_each_pair's_order": {"agree": 5, "disagree": 0, "too_close_to_tell": 1}}, "HSE06-D3(BJ) against r²SCAN+rVV10": {"on_each_member's_sign": {"agree": 4, "disagree": 0}, "on_each_pair's_order": {"agree": 6, "disagree": 0}, "mean_difference": 0.155, "mean_absolute_difference_as_percent_of_the_mean_size": 6.3, "mean_absolute_difference_in_changes_between_members_as_percent_of_their_mean_size": 17.2}, "rev-vdW-DF2 against r²SCAN+rVV10": {"on_each_member's_sign": {"agree": 4, "disagree": 0}, "on_each_pair's_order": {"agree": 6, "disagree": 0}, "mean_difference": -0.01, "mean_absolute_difference_as_percent_of_the_mean_size": 1.8, "mean_absolute_difference_in_changes_between_members_as_percent_of_their_mean_size": 9.5}, "ωB97M-V against r²SCAN+rVV10": {"on_each_member's_sign": {"agree": 4, "disagree": 0}, "on_each_pair's_order": {"agree": 6, "disagree": 0}, "mean_difference": 0.16, "mean_absolute_difference_as_percent_of_the_mean_size": 6.5, "mean_absolute_difference_in_changes_between_members_as_percent_of_their_mean_size": 5.9}, "CCSD(T) on a cluster against r²SCAN+rVV10": {"on_each_member's_sign": {"agree": 4, "disagree": 0}, "on_each_pair's_order": {"agree": 5, "disagree": 0, "too_close_to_tell": 1}, "mean_difference": 0.258, "mean_absolute_difference_as_percent_of_the_mean_size": 10.5, "mean_absolute_difference_in_changes_between_members_as_percent_of_their_mean_size": 4.3}, "RPBE against r²SCAN+rVV10": {"on_each_member's_sign": {"agree": 4, "disagree": 0}, "on_each_pair's_order": {"agree": 6, "disagree": 0}, "mean_difference": 0.21, "mean_absolute_difference_as_percent_of_the_mean_size": 8.5, "mean_absolute_difference_in_changes_between_members_as_percent_of_their_mean_size": 29.4}}}, {"quantity": "the saddle's energy from the gas, in eV", "methods_and_checks": ["Plane-wave PAW DFT on slabs in the DFT code, with no zero-point terms. A learned potential proposed the structures, r²SCAN+rVV10 converged them, and any other method is a single point on those. Where 17 saddles from the same search were set against experiments, mostly for small molecules on silicon and metals, r²SCAN+rVV10's energy from the gas was off by 0.38 eV on average (70% of their mean size), and too low in 16. Against seven measured activation energies of eliminations from silanes, halodisilanes and germanes in the gas, r²SCAN+rVV10 with zero-point terms was off by 0.18 eV on average (8%), and missed our mark on the changes between like reactions (0.28 eV off, or about 100% of their mean size). On those molecules ωB97M-V (7%) and CCSD(T) (5%) met our marks. The highest step of one atom's removal didn't predict the measured activation energies of eight whole etches of Si and SiO₂, and missed our mark. Three of those, all by halogens or their atoms, had a stage for which no path to a stable product was found, and the other five were off by 0.8 eV on average (about 80%). RPBE has no dispersion term, so can put a state that dispersion binds, as it does a large adsorbed molecule, far too high. The methods' agreement is therefore also counted without it. A value “on a cluster” is a hybrid's on the slab, corrected to the named method on a cluster that is cut from it, and so isn't independent of that hybrid's."], "members": [{"member": "CH₃F", "r²SCAN+rVV10": 3.01, "CCSD(T) on a cluster": 3.29, "HSE06-D3(BJ)": 3.31, "rev-vdW-DF2": 2.98, "RPBE": 3.67, "ωB97M-V": 3.22}, {"member": "HCl", "r²SCAN+rVV10": 1.48, "CCSD(T) on a cluster": 1.78, "HSE06-D3(BJ)": 1.53, "rev-vdW-DF2": 1.47, "RPBE": 1.83, "ωB97M-V": 1.66}, {"member": "HF", "r²SCAN+rVV10": 1.48, "CCSD(T) on a cluster": 1.83, "HSE06-D3(BJ)": 1.68, "rev-vdW-DF2": 1.56, "RPBE": 1.94, "ωB97M-V": 1.71}, {"member": "H₂O", "r²SCAN+rVV10": 1.55, "CCSD(T) on a cluster": 1.83, "HSE06-D3(BJ)": 1.74, "rev-vdW-DF2": 1.65, "RPBE": 2.26, "ωB97M-V": 1.74}], "agreement": {"margin": 0.03, "all methods but CCSD(T) on a cluster and RPBE": {"on_each_member's_sign": {"agree": 4, "disagree": 0}, "on_each_pair's_order": {"agree": 4, "disagree": 0, "too_close_to_tell": 2}}, "all methods": {"on_each_member's_sign": {"agree": 4, "disagree": 0}, "on_each_pair's_order": {"agree": 4, "disagree": 0, "too_close_to_tell": 2}}, "HSE06-D3(BJ) against r²SCAN+rVV10": {"on_each_member's_sign": {"agree": 4, "disagree": 0}, "on_each_pair's_order": {"agree": 5, "disagree": 0, "too_close_to_tell": 1}, "mean_difference": 0.185, "mean_absolute_difference_as_percent_of_the_mean_size": 9.8, "mean_absolute_difference_in_changes_between_members_as_percent_of_their_mean_size": 16.3}, "rev-vdW-DF2 against r²SCAN+rVV10": {"on_each_member's_sign": {"agree": 4, "disagree": 0}, "on_each_pair's_order": {"agree": 5, "disagree": 0, "too_close_to_tell": 1}, "mean_difference": 0.035, "mean_absolute_difference_as_percent_of_the_mean_size": 2.9, "mean_absolute_difference_in_changes_between_members_as_percent_of_their_mean_size": 10.3}, "ωB97M-V against r²SCAN+rVV10": {"on_each_member's_sign": {"agree": 4, "disagree": 0}, "on_each_pair's_order": {"agree": 4, "disagree": 0, "too_close_to_tell": 2}, "mean_difference": 0.203, "mean_absolute_difference_as_percent_of_the_mean_size": 10.8, "mean_absolute_difference_in_changes_between_members_as_percent_of_their_mean_size": 3.6}, "CCSD(T) on a cluster against r²SCAN+rVV10": {"on_each_member's_sign": {"agree": 4, "disagree": 0}, "on_each_pair's_order": {"agree": 4, "disagree": 0, "too_close_to_tell": 2}, "mean_difference": 0.303, "mean_absolute_difference_as_percent_of_the_mean_size": 16.1, "mean_absolute_difference_in_changes_between_members_as_percent_of_their_mean_size": 4.9}, "RPBE against r²SCAN+rVV10": {"on_each_member's_sign": {"agree": 4, "disagree": 0}, "on_each_pair's_order": {"agree": 5, "disagree": 0, "too_close_to_tell": 1}, "mean_difference": 0.545, "mean_absolute_difference_as_percent_of_the_mean_size": 29.0, "mean_absolute_difference_in_changes_between_members_as_percent_of_their_mean_size": 27.5}}}, {"quantity": "the adsorption energy, in eV", "methods_and_checks": ["Plane-wave PAW DFT on slabs in the DFT code, with no zero-point terms. A learned potential proposed the structures, r²SCAN+rVV10 converged them, and any other method is a single point on those. Where 17 saddles from the same search were set against experiments, mostly for small molecules on silicon and metals, r²SCAN+rVV10's energy from the gas was off by 0.38 eV on average (70% of their mean size), and too low in 16. Against seven measured activation energies of eliminations from silanes, halodisilanes and germanes in the gas, r²SCAN+rVV10 with zero-point terms was off by 0.18 eV on average (8%), and missed our mark on the changes between like reactions (0.28 eV off, or about 100% of their mean size). On those molecules ωB97M-V (7%) and CCSD(T) (5%) met our marks. The highest step of one atom's removal didn't predict the measured activation energies of eight whole etches of Si and SiO₂, and missed our mark. Three of those, all by halogens or their atoms, had a stage for which no path to a stable product was found, and the other five were off by 0.8 eV on average (about 80%). RPBE has no dispersion term, so can put a state that dispersion binds, as it does a large adsorbed molecule, far too high. The methods' agreement is therefore also counted without it. A value “on a cluster” is a hybrid's on the slab, corrected to the named method on a cluster that is cut from it, and so isn't independent of that hybrid's."], "members": [{"member": "CH₃F", "r²SCAN+rVV10": -0.43, "CCSD(T) on a cluster": -0.43, "HSE06-D3(BJ)": -0.42, "rev-vdW-DF2": -0.4, "RPBE": -0.12, "ωB97M-V": -0.43}, {"member": "HCl", "r²SCAN+rVV10": -0.51, "CCSD(T) on a cluster": -0.45, "HSE06-D3(BJ)": -0.51, "rev-vdW-DF2": -0.48, "RPBE": -0.16, "ωB97M-V": -0.46}, {"member": "HF", "r²SCAN+rVV10": -0.69, "CCSD(T) on a cluster": -0.61, "HSE06-D3(BJ)": -0.63, "rev-vdW-DF2": -0.62, "RPBE": -0.36, "ωB97M-V": -0.62}, {"member": "H₂O", "r²SCAN+rVV10": -0.69, "CCSD(T) on a cluster": -0.64, "HSE06-D3(BJ)": -0.65, "rev-vdW-DF2": -0.64, "RPBE": -0.35, "ωB97M-V": -0.64}], "agreement": {"margin": 0.03, "all methods but CCSD(T) on a cluster and RPBE": {"on_each_member's_sign": {"agree": 4, "disagree": 0}, "on_each_pair's_order": {"agree": 4, "disagree": 0, "too_close_to_tell": 2}}, "all methods": {"on_each_member's_sign": {"agree": 4, "disagree": 0}, "on_each_pair's_order": {"agree": 4, "disagree": 0, "too_close_to_tell": 2}}, "HSE06-D3(BJ) against r²SCAN+rVV10": {"on_each_member's_sign": {"agree": 4, "disagree": 0}, "on_each_pair's_order": {"agree": 5, "disagree": 0, "too_close_to_tell": 1}, "mean_difference": 0.0275, "mean_absolute_difference_as_percent_of_the_mean_size": 4.7, "mean_absolute_difference_in_changes_between_members_as_percent_of_their_mean_size": 21.9}, "rev-vdW-DF2 against r²SCAN+rVV10": {"on_each_member's_sign": {"agree": 4, "disagree": 0}, "on_each_pair's_order": {"agree": 5, "disagree": 0, "too_close_to_tell": 1}, "mean_difference": 0.045, "mean_absolute_difference_as_percent_of_the_mean_size": 7.8, "mean_absolute_difference_in_changes_between_members_as_percent_of_their_mean_size": 14.6}, "ωB97M-V against r²SCAN+rVV10": {"on_each_member's_sign": {"agree": 4, "disagree": 0}, "on_each_pair's_order": {"agree": 4, "disagree": 0, "too_close_to_tell": 2}, "mean_difference": 0.0425, "mean_absolute_difference_as_percent_of_the_mean_size": 7.3, "mean_absolute_difference_in_changes_between_members_as_percent_of_their_mean_size": 21.9}, "CCSD(T) on a cluster against r²SCAN+rVV10": {"on_each_member's_sign": {"agree": 4, "disagree": 0}, "on_each_pair's_order": {"agree": 4, "disagree": 0, "too_close_to_tell": 2}, "mean_difference": 0.0475, "mean_absolute_difference_as_percent_of_the_mean_size": 8.2, "mean_absolute_difference_in_changes_between_members_as_percent_of_their_mean_size": 26.0}, "RPBE against r²SCAN+rVV10": {"on_each_member's_sign": {"agree": 4, "disagree": 0}, "on_each_pair's_order": {"agree": 5, "disagree": 0, "too_close_to_tell": 1}, "mean_difference": 0.332, "mean_absolute_difference_as_percent_of_the_mean_size": 57.3, "mean_absolute_difference_in_changes_between_members_as_percent_of_their_mean_size": 13.5}}}, {"quantity": "the reaction energy, in eV", "methods_and_checks": ["Plane-wave PAW DFT on slabs in the DFT code, with no zero-point terms. A learned potential proposed the structures, r²SCAN+rVV10 converged them, and any other method is a single point on those. Where 17 saddles from the same search were set against experiments, mostly for small molecules on silicon and metals, r²SCAN+rVV10's energy from the gas was off by 0.38 eV on average (70% of their mean size), and too low in 16. Against seven measured activation energies of eliminations from silanes, halodisilanes and germanes in the gas, r²SCAN+rVV10 with zero-point terms was off by 0.18 eV on average (8%), and missed our mark on the changes between like reactions (0.28 eV off, or about 100% of their mean size). On those molecules ωB97M-V (7%) and CCSD(T) (5%) met our marks. The highest step of one atom's removal didn't predict the measured activation energies of eight whole etches of Si and SiO₂, and missed our mark. Three of those, all by halogens or their atoms, had a stage for which no path to a stable product was found, and the other five were off by 0.8 eV on average (about 80%). RPBE has no dispersion term, so can put a state that dispersion binds, as it does a large adsorbed molecule, far too high. The methods' agreement is therefore also counted without it. A value “on a cluster” is a hybrid's on the slab, corrected to the named method on a cluster that is cut from it, and so isn't independent of that hybrid's."], "members": [{"member": "CH₃F", "note": "It's to the lowest product found, which is at another bond or site than the path. The path's own is +1.17 eV in r²SCAN+rVV10.", "r²SCAN+rVV10": -1.4, "CCSD(T) on a cluster": -1.43, "HSE06-D3(BJ)": -1.21, "rev-vdW-DF2": -1.12, "RPBE": -0.3, "ωB97M-V": -1.34}, {"member": "HCl", "note": "It's to the lowest product found, which is at another bond or site than the path. The path's own is -0.05 eV in r²SCAN+rVV10.", "r²SCAN+rVV10": -0.29, "CCSD(T) on a cluster": -0.21, "HSE06-D3(BJ)": -0.19, "rev-vdW-DF2": -0.09, "RPBE": 0.54, "ωB97M-V": -0.23}, {"member": "HF", "r²SCAN+rVV10": -1.07, "CCSD(T) on a cluster": -0.99, "HSE06-D3(BJ)": -0.84, "rev-vdW-DF2": -0.81, "RPBE": -0.28, "ωB97M-V": -0.97}, {"member": "H₂O", "note": "It's to the lowest product found. The path's own is -0.64 eV in r²SCAN+rVV10. ", "r²SCAN+rVV10": -0.88, "CCSD(T) on a cluster": -0.83, "HSE06-D3(BJ)": -0.71, "rev-vdW-DF2": -0.67, "RPBE": 0.04, "ωB97M-V": -0.81}], "agreement": {"margin": 0.03, "all methods but CCSD(T) on a cluster and RPBE": {"on_each_member's_sign": {"agree": 4, "disagree": 0}, "on_each_pair's_order": {"agree": 6, "disagree": 0}}, "all methods": {"on_each_member's_sign": {"agree": 2, "disagree": 2}, "on_each_pair's_order": {"agree": 5, "disagree": 0, "too_close_to_tell": 1}}, "HSE06-D3(BJ) against r²SCAN+rVV10": {"on_each_member's_sign": {"agree": 4, "disagree": 0}, "on_each_pair's_order": {"agree": 6, "disagree": 0}, "mean_difference": 0.173, "mean_absolute_difference_as_percent_of_the_mean_size": 19.0, "mean_absolute_difference_in_changes_between_members_as_percent_of_their_mean_size": 11.6}, "rev-vdW-DF2 against r²SCAN+rVV10": {"on_each_member's_sign": {"agree": 4, "disagree": 0}, "on_each_pair's_order": {"agree": 6, "disagree": 0}, "mean_difference": 0.237, "mean_absolute_difference_as_percent_of_the_mean_size": 26.1, "mean_absolute_difference_in_changes_between_members_as_percent_of_their_mean_size": 8.2}, "ωB97M-V against r²SCAN+rVV10": {"on_each_member's_sign": {"agree": 4, "disagree": 0}, "on_each_pair's_order": {"agree": 6, "disagree": 0}, "mean_difference": 0.0725, "mean_absolute_difference_as_percent_of_the_mean_size": 8.0, "mean_absolute_difference_in_changes_between_members_as_percent_of_their_mean_size": 3.7}, "CCSD(T) on a cluster against r²SCAN+rVV10": {"on_each_member's_sign": {"agree": 4, "disagree": 0}, "on_each_pair's_order": {"agree": 6, "disagree": 0}, "mean_difference": 0.045, "mean_absolute_difference_as_percent_of_the_mean_size": 6.6, "mean_absolute_difference_in_changes_between_members_as_percent_of_their_mean_size": 10.2}, "RPBE against r²SCAN+rVV10": {"on_each_member's_sign": {"agree": 2, "disagree": 2}, "on_each_pair's_order": {"agree": 5, "disagree": 0, "too_close_to_tell": 1}, "mean_difference": 0.91, "mean_absolute_difference_as_percent_of_the_mean_size": 100.0, "mean_absolute_difference_in_changes_between_members_as_percent_of_their_mean_size": 29.0}}}]}